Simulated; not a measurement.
{"formula": "Bi2Mg4O9", "space_group": "P-3c1", "property": "Seebeck coefficient against doping and temperature", "of": {"carriers": "electrons"}, "method": {"name": "Boltzmann equation at a constant relaxation time, on r²SCAN's bands with spin–orbit coupling", "program": "The DFT code and BoltzTraP2 26.3.1", "known_error": "In our only tests with gaps over 1 eV in r²SCAN, on three oxides and TiCoSb, whose gaps reach 2.2 eV, it fell short of all 14 measured coefficients, typically by a third. Our checks add no k-points between the lines that a note describes, so a value can occasionally be off by several times what they show, above all where many bands cross near an edge, as in a supercell."}, "notes": ["Each mass is that of one parabolic band with as many electrons and the same conductivity or Seebeck coefficient.", "The values without an axis are for grains of all orientations side by side.", "While one sign of carrier conducts, the coefficient depends on how the relaxation time changes with energy, and not on its length. The second set of values has scattering in proportion to the density of states, which in doped crystals missed measurements by more, nearly always falling short, and sometimes had the wrong sign.", "The highest power factor is sought among the dopings of 10¹⁷ to 10²¹ per cm³ that give the coefficient the carriers' own sign, and leave the Fermi level within 0.5 eV of the gap.", "Doping only moves the Fermi level in the static crystal's bands, which is crude at 10²¹ per cm³. Phonon drag and polarons are left out, and whether the crystal can be so doped or so heated isn't calculated.", "The remaining notes are on the crystal's structure and ground state.", "The gap in r²SCAN is typically 20 to 30% too narrow, by our tests."], "structure": {"cell": {"a": 5.287, "c": 14.23}, "sites": [["Bi", "4c", 0, 0, 0.1406], ["Mg", "4d", "1/3", "2/3", 0.0166], ["Mg", "4d", "1/3", "2/3", 0.3124], ["O", "6f", 0.2966, 0, 0.25], ["O", "12g", 0.0298, 0.3704, 0.9163]], "relaxed_in": "r²SCAN", "starting_structure": "a calculated one from the Alexandria database"}, "values": {"net_doping_per_cm3": [1e+18, 1e+19, 1e+20, 1e+21], "seebeck_coefficient_microvolt_per_K": {"300 K": [-353, -168, null, null], "600 K": [-446, -253, null, null], "900 K": [-502, null, null, null]}, "seebeck_coefficient_with_scattering_by_density_of_states_microvolt_per_K": {"300 K": [-303, -125, null, null], "600 K": [-390, -199, null, null], "900 K": [-441, -247, null, null]}, "seebeck_coefficient_by_axis_microvolt_per_K": {"a": {"300 K": [-353, -168, null, null], "600 K": [-446, -253, null, null], "900 K": [null, null, null, null]}, "c": {"300 K": [-353, -168, null, null], "600 K": [-446, -252, null, null], "900 K": [null, null, null, null]}}, "conductivity_over_relaxation_time_1e18_per_ohm_m_s": {"300 K": [0.08, 0.78, null, null], "600 K": [0.073, 0.72, null, null], "900 K": [null, null, null, null]}, "conductivity_over_relaxation_time_by_axis_1e18_per_ohm_m_s": {"a": {"300 K": [0.081, 0.78, null, null], "600 K": [0.074, 0.72, null, null], "900 K": [null, null, null, null]}, "c": {"300 K": [0.079, 0.77, null, null], "600 K": [0.072, 0.71, null, null], "900 K": [null, null, null, null]}}, "fermi_level_above_the_conduction_band_bottom_eV": {"300 K": [-0.04, 0.04, 0.21, null], "600 K": [-0.14, -0.01, 0.19, null], "900 K": [-0.26, -0.08, 0.17, null]}, "conductivity_mass_in_electron_masses": {"300 K": [0.35, 0.36, null, null], "600 K": [0.38, 0.39, null, null], "900 K": [null, null, null, null]}, "seebeck_mass_in_electron_masses": {"300 K": [0.33, 0.34, null, null], "600 K": [0.34, 0.35, null, null], "900 K": [null, null, null, null]}, "highest_power_factor_over_relaxation_time_1e10_W_per_m_K2_s": {"300 K": null, "600 K": null, "900 K": null}, "doping_at_that_power_factor_per_cm3": {"300 K": null, "600 K": null, "900 K": null}, "seebeck_coefficient_at_that_power_factor_microvolt_per_K": {"300 K": null, "600 K": null, "900 K": null}, "gap_of_these_bands_eV": 1.89}, "ground_state": {"method": "r²SCAN", "program": "dft", "energy_above_hull_meV_per_atom": 0, "magnetic_order": "none"}, "notes_on_the_results": {"notes": ["The bands have a gap of 1.89 eV, against a gap of 1.85 eV without spin–orbit coupling.", "The sums count the calculated bands' states within 1.2 eV of the band edges, with BoltzTraP2's limit on the Fermi function's argument (fd._FD_XMAX) set to 60. For the second set, our script finds the mean squared velocity at each energy in bins of 0.005 meV, on up to eight randomly shifted k-meshes.", "BoltzTraP2 interpolated the bands from 654 k-points that symmetry leaves distinct, and misses further points near the edges by about 1 meV. The crystal's lattice planes lie up to 14.2 Å apart, so each k-point near a band edge was put on a line of 16 across the zone, at right angles to those planes. As a check, the sums were repeated with lines of half as many, and with a Fourier series that is smoother from one line to the next, each time with other random shifts. That changes the given tables of Seebeck coefficients and conductivities by 5% or less, with a coefficient's size taken as at least 86 μV/K and at most 500. Any that it changes by over 5%, or doesn't give, is null, as is an axis's coefficient wherever its conductivity is. So is any mass or power factor that rests on one, or itself changes by over 10%, or whose best doping isn't settled.", "A Seebeck coefficient is also null where the Fermi level would lie over 0.5 eV beyond the gap, which wasn't calculated."]}, "run_times": {"this_property": ["r²SCAN+SOC single point with band energies, 3 runs (30 atoms, 36 k-points): from 20 s (bands at 18 k-points) to 55 s (bands at 70 k-points) on 16 vCPUs (AMD EPYC), summing to 99 s.", "r²SCAN+SOC single point with band energies, 4 runs (30 atoms, 36 k-points): from 3.4 min (bands at 147 k-points) to 7.7 min (bands at 148 k-points) on 16 vCPUs (Intel Xeon), summing to 19 min.", "BoltzTraP2, band interpolation and Boltzmann transport, 3 runs (30 atoms, 27 bands): from 13 s (334 irreducible k-points) to 26 s (654 irreducible k-points) on 4 vCPUs (AMD EPYC), summing to 61 s.", "Together these used 5.7 vCPU-hours."]}}